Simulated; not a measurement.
{"formula": "Gd2O3", "space_group": "P-3m1", "property": "refractive index and optical absorption", "method": {"name": "r²SCAN by independent particles, moved to HSE06's gap, without excitons, local fields, phonons or spin–orbit coupling", "program": "dft", "known_error": "We have no test on magnets, and in our tests on 54 other crystals with direct gaps over 1.2 eV, it missed the refractive index measured below the gap by 3% on average."}, "notes": ["In a magnet one shift for all transitions is crude, and those within an ion's own shell, which colour many such crystals, are missing. r²SCAN misplaces the f levels of Gd, so the transitions from or to them are unreliable.", "The remaining notes are on the crystal's structure and ground state.", "A real form can lie above another if it is made at high pressure or temperature. DFT can also misrank two forms, as r²SCAN puts rutile above anatase, and hcp Co above bcc.", "The gap in r²SCAN is typically 20 to 30% too narrow, by our tests.", "r²SCAN can choose the wrong magnetic order, or give one to a crystal that really has none."], "caution": "The crystal's structure or ground state is in some doubt; see the notes after the results.", "values": {"refractive_index_at_long_wavelengths": 2.03, "electronic_permittivity": 4.13, "refractive_index_at_589_nm": 2.07, "refractive_index_at_589_nm_by_polarisation": {"across c": 2.08, "along c": 2.04}, "birefringence_at_long_wavelengths": 0.038, "birefringence_at_589_nm": 0.039, "abbe_number": 43, "onset_of_direct_absorption_at_1_per_μm_eV": 5.91, "onset_above_band_gap_eV": 0.33, "onset_of_direct_absorption_at_10_per_μm_eV": 6.09, "direct_absorption_at_589_nm_per_μm": 0, "efficiency_of_an_ideal_solar_cell_0.5_μm_thick_by_direct_absorption_percent": 0.0}, "measured": ["Measured on Gd2O3 (Ia-3): electronic permittivity 4.41 (square of refractive index).", "Measured on Gd2O3 (phase not stated): electronic permittivity 4.4 (from n squared).", "Measured on Gd2O3 (Ia-3): refractive index 1.82 (at 5000 nm).", "Measured on Gd2O3 (Ia-3): refractive index 1.96 (single crystal, median index).", "Measured on Gd2O3 (cubic, Ia-3): refractive index 1.96 (single crystal, at 589 nm, 298 K).", "Measured on Gd2O3 (Ia-3): refractive index 1.96.", "Measured on Gd2O3 (Ia-3): refractive index 1.88.", "Measured on Gd2O3 (C, Ia-3): refractive index 1.977 (at 589 nm)."], "structure": {"cell": {"a": 3.726, "c": 5.903}, "sites": [["Gd", "2d", "1/3", "2/3", 0.2481], ["O", "1a", 0, 0, 0], ["O", "2d", "1/3", "2/3", 0.6458]], "relaxed_in": "r²SCAN", "starting_structure": "a calculated one from the Materials Project"}, "ground_state": {"method": "r²SCAN", "program": "dft", "energy_above_hull_meV_per_atom": 30, "magnetic_order": "antiferromagnetic"}, "notes_on_the_results": {"notes": ["Every transition is moved up by 1.35 eV, which makes the least direct gap 5.85 eV, as in HSE06. The band gap in HSE06 is 5.57 eV, and without phonons nothing is absorbed between the two.", "The transition across r²SCAN's least direct gap is weak: its Kane energy 2|p|²/m is 0.27 eV, as a mean over polarisations (0.08 across c and 0.64 along c). The first transition at that point whose mean Kane energy is 1 eV or more lies 0.67 eV higher.", "Some polarisation reaches 1 per μm at 5.89 eV, and at 6.04 eV all of them do, a spread of 0.14 eV. By axis, it is first reached at 5.90 eV across c and 5.94 eV along c.", "Up to 13 eV, the mean ε₂, smoothed, has peaks of 6.7 at 9.4 eV and 6.3 at 11.4 eV.", "The onsets share the error of HSE06's gap. In our tests on crystals other than halides to which it gave 4 to 6 eV, HSE06 missed 14 measured band gaps by 0.4 eV on average, nearly always too narrow, and 28 edges of absorption by as much, either way.", "The remaining notes are on the crystal's structure and ground state.", "The crystal lies 30 meV per atom above another structure of this formula, a measured one (COD 4004084) in space group Ia-3."]}, "run_times": {"this_property": ["HSE06 single point with band energies (10 atoms, 45 k-points, bands at 7 k-points, spin-polarised): 2.2 min on 16 vCPUs (AMD EPYC).", "r²SCAN single point with independent-particle optics, 2 runs (10 atoms, 400 k-points, spin-polarised): 31 s (1 k-point for the optics, 66 empty bands) and 17 min (79 empty bands) on 16 vCPUs (AMD EPYC).", "Together these used 5.3 vCPU-hours."]}}